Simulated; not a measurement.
{"formula": "YBiO2S", "space_group": "P3m1", "property": "electric field gradients and quadrupole couplings", "method": {"name": "r²SCAN", "program": "dft", "known_error": "In our tests on 74 crystals, 83 quadrupole couplings of various elements lay typically 10% from the measured ones, and within 25% four times in five, though small ones can be far off."}, "notes": ["The gradients are for atoms at rest. Vzz is the tensor's principal value of largest size. A coupling is the size of eQVzz/h, for the isotope's tabulated quadrupole moment Q (Stone, IAEA, INDC(NDS)-0833, 2021, and for Bi arXiv:2503.19488). A site's number counts its element's sites in the structure's order. The gradients are calculated with harder PAW data than usual, which can change the gradients at elements other than Bi by about a tenth.", "Spin–orbit coupling is left out, which can move the gradients at and beside Bi. In our tests it moved some heavy elements' by next to nothing, and Bi's in Bi₂Se₃ by over half.", "The remaining notes are on the crystal's structure and ground state.", "Without spin–orbit coupling, the gap in r²SCAN of a compound of Pb, Bi or Po can be far wider than the real one, as it is in PbTe and Bi₂Te₃.", "With spin–orbit coupling a gap in r²SCAN is usually too narrow, so it needn't be nearer the real one than the gap without."], "values": {"sites": {"Y": {"Vzz_1e21_V_per_m2": -0.58, "asymmetry": 0.0}, "Bi": {"Vzz_1e21_V_per_m2": -10.1, "asymmetry": 0.0, "Vzz_axis": "along c (towards a neighbouring O)", "isotope": "209Bi", "quadrupole_coupling_size_MHz": 103, "highest_NQR_line_MHz": 17.2}, "O1": {"Vzz_1e21_V_per_m2": -4.95, "asymmetry": 0.0, "isotope": "17O", "quadrupole_coupling_size_MHz": 3.07, "highest_NQR_line_MHz": 0.92}, "O2": {"Vzz_1e21_V_per_m2": 1.85, "asymmetry": 0.0, "isotope": "17O", "quadrupole_coupling_size_MHz": 1.14, "highest_NQR_line_MHz": 0.343}, "S": {"Vzz_1e21_V_per_m2": 2.76, "asymmetry": 0.0, "isotope": "33S", "quadrupole_coupling_size_MHz": 4.63, "highest_NQR_line_MHz": 2.31}}}, "structure": {"cell": {"a": 3.868, "c": 6.74}, "sites": [["Y", "1a", 0, 0, 0], ["Bi", "1b", "1/3", "2/3", 0.4373], ["O", "1a", 0, 0, 0.3376], ["O", "1b", "1/3", "2/3", 0.0901], ["S", "1c", "2/3", "1/3", 0.733]], "relaxed_in": "r²SCAN", "starting_structure": "a calculated one from the Open Quantum Materials Database"}, "ground_state": {"method": "r²SCAN", "program": "dft", "energy_above_hull_meV_per_atom": 61, "magnetic_order": "none"}, "notes_on_the_results": {"notes": ["By Löwdin's projections, Bi's p orbital along the axis of Vzz holds 0.59 electrons, and the two across it 0.57 each on average. These counts move charge from anions to cations, so they compare only between sites with like neighbours, and to about 0.03 electron. In our tests an imbalance of under 0.2 electron followed the gradient poorly."]}, "run_times": {"this_property": ["r²SCAN single point with electric field gradients (5 atoms, 450 k-points, 800 eV cutoff): 15 s on 4 vCPUs (AMD EPYC).", "r²SCAN single point (5 atoms, 450 k-points): 10 s on 4 vCPUs (AMD EPYC).", "Together these used 1.7 vCPU-minutes."]}}